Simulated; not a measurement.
{"formula": "Rb3Pu3SnTe8", "space_group": "R-3m", "property": "plasma frequency and Fermi velocity", "method": {"name": "r²SCAN+rVV10", "program": "The DFT code and BoltzTraP2 26.3.1", "known_error": "In our tests on 28 metals, its plasma frequencies missed the measured ones by 13% in the median and were mostly too high, most of all in the magnets Fe and FeSn, at 1.7 and 2.6 times the measured."}, "notes": ["BoltzTraP2 interpolated the bands from 781 irreducible k-points. The sums over the Fermi surface are at 300 K, without spin–orbit coupling. The plasma frequency is Drude's, unscreened. All electrons are taken to have one mean free path λ, which isn't calculated. Correlations that make electrons heavier are left out.", "In reality an actinide's 5f bands are much changed by spin–orbit coupling and by correlation, which are left out, so these figures are only a rough guide wherever those bands reach the Fermi level.", "These are the figures of the magnetic order that is given, and can change much with that order.", "The remaining notes are on the crystal's structure and ground state.", "A partly filled 5f shell has several states in r²SCAN, and a calculation can end in one that is up to 0.1 eV per atom above the lowest, with another gap and another ranking of the magnetic orders. In our tests, r²SCAN's volumes for metals with moments on plutonium ran from 6% too small to 10% too large.", "The ground state's moments on plutonium are the spins alone, without the orbital moments that spin–orbit coupling brings. The real moments on plutonium, and their order, may be quite different, and in many such metals they vanish.", "DFT can miss strong correlation in the 5f bands of plutonium, so the real states at the Fermi level may be quite different.", "r²SCAN+rVV10 can give a metal moments that are too large, or that the real one lacks, and can choose the wrong order."], "caution": "The crystal's structure or ground state is in some doubt; see the notes after the results.", "values": {"plasma_frequency_eV": 1.09, "rms_fermi_velocity_1e5_m_per_s": 1.45, "resistivity_times_mean_free_path_1e-16_ohm_m2": 138, "lowest_plasma_frequency_eV": 0.2, "highest_plasma_frequency_eV": 1.33, "resistivity_times_mean_free_path_along_best_axis_1e-16_ohm_m2": 93.7, "resistivity_times_mean_free_path_along_worst_axis_1e-16_ohm_m2": null, "spin_polarisation_of_current_percent": -45}, "structure": {"cell": {"a": 9.014, "c": 25.573}, "sites": [["Rb", "9d", 0.5, 0, 0.5], ["Pu", "9e", 0.5, 0, 0], ["Sn", "3a", 0, 0, 0], ["Te", "6c", 0, 0, 0.2651], ["Te", "18h", 0.1705, 0.8295, 0.6013]], "relaxed_in": "r²SCAN+rVV10", "starting_structure": "a calculated one from the Alexandria database"}, "ground_state": {"method": "r²SCAN+rVV10", "program": "dft", "energy_above_hull_meV_per_atom": 55, "magnetic_order": "ferromagnetic", "kind_of_order_is_decided_in_this_method": false}, "notes_on_the_results": {"notes": ["The plasma frequency is 1.33 eV in the ab plane and 0.20 along c, with a root mean square of 1.09.", "The resistivity times λ is 93.7 × 10⁻¹⁶ Ω m² in the ab plane and 2400 along c, with a harmonic mean of 138. A product of over 999 isn't given as a value, since it is only rough, and the k-mesh's noise can make it far too low.", "The mean plasma frequency is 0.57 eV for the majority spin and 0.93 eV for the minority spin, which add in squares. In these sums the two spins have 0.82 and 0.05 states per eV and atom, with root-mean-square velocities of 0.78 and 5.11 × 10⁵ m/s. With one relaxation time, the current's spin polarisation is 45%, in favour of the minority spin.", "The remaining notes are on the crystal's structure and ground state.", "The magnetic order is undecided, since the lowest states are too close to rank with confidence.", "Spin–orbit coupling takes the ground state's density of states at the Fermi level from 0.63 to 0.88 per eV per atom. So large a change may come from a sharp peak, and is then unreliable."]}, "run_times": {"this_property": ["r²SCAN+rVV10 single point with band energies, 10 runs (15 atoms, 196 k-points, spin-polarised): from 56 s (bands at 19 k-points) to 7.7 min (bands at 280 k-points) on 16 vCPUs, summing to 40 min.", "BoltzTraP2, band interpolation and Boltzmann transport, 5 runs (15 atoms, 7 bands): from 2 s (19 irreducible k-points) to 6 s (781 irreducible k-points) on 4 vCPUs (AMD EPYC), summing to 16 s.", "Together these used 11 vCPU-hours."]}}